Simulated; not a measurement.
{"material": "P6₃/mmc CuS(0001) on Fm-3m ZrN(100)", "family": "joints between two conductors", "design": {"substrate": "ZrN", "film": "CuS", "fit": 1}, "method": "One abrupt interface between two stoichiometric slabs in vacuum, at 0 K, with the film strained to the substrate. Indices are on the axes of each space group's standard setting. Each crystal was relaxed beforehand in r²SCAN+rVV10 in VASP. The learned potential PET-MAD ranked its faces and endings, and with D3 chose the arrangement, and but for magnetic metals and some other magnets set the film's thinning and inner displacements and each slab's far face, which DFT holds as they are. r²SCAN+rVV10 in our DFT code (PAW, 480 eV, dipole correction) relaxed up to 6 Å on each side of the interface, and the same atoms of each slab alone, for up to three pairs of endings. The values are those of the pair with the highest work of separation less the cost of its two cuts, which is the potential's less what the bare slabs gain in DFT.", "check_against_measurements": {"summary": "The works were compared with published values for 30 pairs. The 6 pairs of solid elements, whose values rest on estimated surface energies, were 0.27 J/m² off (root mean square), but the 24 of a metal on a carbide, nitride or boride, mostly measured as liquid drops and then raised by 28% (the median by which the solid metals' calculated surface energies exceed their liquids' measured surface tensions), were 1.3 J/m² too high on average, and their differences hardly beat predicting none (1.15 against 1.26 J/m²). The work functions of 41 faces, nearly all of elements, were 0.31 eV off, and 0.11 eV too low on average. Works between other compounds, and the distance, are unchecked. About a fifth of the library was added after this comparison: most of its magnets, ordered alloys and semimetals, every crystal of over 24 atoms, and those with Pr, Nd or a noble gas.", "properties": {"work of separation": {"bar": "missed, with an error in a change of 1.18 J/m², against a bar of 0.45 and 1.44 for predicting no change", "least_change_taken_as_resolved": "1.45 J/m²"}, "contact potential": {"bar": "missed, with an error in a change of 0.41 eV, against a bar of 0.30 and 0.82 for predicting no change", "least_change_taken_as_resolved": "0.45 eV"}}}, "warnings": ["Nothing tests how far the two crystals would react in time, or whether this interface could be grown. Other faces, endings or oxygen contents can give very different values."], "substrate": {"formula": "ZrN", "space_group": "Fm-3m", "lattice_lengths_A": [4.58, 4.58, 4.58], "face": "(100)", "cells_in_the_ending": 1, "outer_planes_before_relaxing": "ZrN, ZrN at 2.3 Å", "on_the_relaxed_bare_face": "each element's outermost atom lies at a depth of 0.0 Å for N and 0.2 Å for Zr", "bare_work_function_eV": 2.18}, "film": {"formula": "CuS", "space_group": "P6_3/mmc", "lattice_lengths_A": [3.755, 3.755, 16.253], "face": "(0001)", "cells_in_the_ending": 1, "outer_planes_before_relaxing": "CuS, Cu at 2.3 Å", "on_the_relaxed_bare_face": "each element's outermost atom lies at a depth of 0.0 Å for S and 0.0 Å for Cu", "note": "The lattice lengths are the unstrained crystal's, and the bare levels the strained film's.", "bare_work_function_eV": 5.7}, "fit": "5 cells of CuS(0001) on 6 of ZrN(100), with [1-100] along [011], in 62.9 Å² and 132 atoms; the film is strained by +3.5% and −0.4% in the plane and −0.7% along its normal", "values": {"work_of_separation_J_per_m2": 2.22, "shortest_distance_across_A": 2.13, "contact_potential_eV": 3.52}, "standard_errors": {}, "definitions": {"work_of_separation_J_per_m2": "The energy to part the interface into two relaxed slabs, with the film still strained.", "shortest_distance_across_A": "The shortest distance between an atom of the substrate and one of the film.", "contact_potential_eV": "The film's work function less the substrate's, on the bare faces that join."}, "search": ["the learned potential PET-MAD, with D3's dispersion, relaxed 32 placings of 2 pairs of endings, and has a work of separation of 2.17 J/m² for this one", "ZrN ends, before relaxing and in one cell of its face, in ZrN, ZrN at 2.3 Å", "CuS ends, before relaxing and in one cell of its face, in CuS, Cu at 2.3 Å"], "other_endings": ["in the same DFT with CuS ending in Cu, S at 0.7 Å, S at 2.8 Å, which ranks 0.19 J/m² behind: contact potential +1.68 eV and work of separation 2.02 J/m², with a bare work function of 3.86 eV for CuS and Cu–N nearest across (its joined cell's furthest atom, of Cu, moved 1.07 Å)"], "bonding": "shortest distance across 2.13 Å (Cu–N, the film's atom first); contacts within 1.17 times their covalent radii and 0.7 Å of both atoms' shortest: Cu–N 3.2 per nm² at 2.13–2.14 Å, S–Zr 11.1 per nm² at 2.59–3.15 Å, Cu–Zr 7.9 per nm² at 2.76–3.01 Å", "structure": {"cell_A": [[-6.477, 0.0, 0.0], [-3.239, -9.716, 0.0], [0.0, 0.0, 40.96]], "symbols": "Zr N Zr N Zr N Zr N Zr N Zr N Zr N Zr N Zr N Zr N Zr N Zr N Zr N Zr N Zr N Zr N Zr N Zr N Zr N Zr N Zr N Zr N Zr N Zr N Zr N Zr N Zr N Zr N Zr N Zr N Zr N Zr N Zr N Zr N Zr N Zr N Cu S S Cu Cu S Cu S S Cu Cu S Cu S S Cu Cu S Cu S S Cu Cu S Cu S S Cu Cu S Cu S S Cu Cu S Cu S S Cu Cu S Cu S S Cu Cu S Cu S S Cu Cu S Cu S S Cu Cu S", "substrate_atoms": 72, "positions_from_the_learned_potential_A": [[-4.86, -4.86, 6.93], [-6.47, -3.24, 6.72], [-6.48, -6.48, 9.11], [-4.86, -4.86, 9.08], [-4.86, -4.86, 11.39], [-3.24, -6.48, 11.39], [-6.48, -6.48, 13.68], [-4.86, -4.86, 13.68], [-4.86, -4.86, 15.96], [-6.48, -6.48, 16.1], [-6.45, -6.48, 18.4], [-4.82, -4.85, 18.16], [-4.86, -1.62, 6.93], [-9.71, -9.71, 6.72], [-6.48, -3.24, 9.11], [-4.86, -1.62, 9.08], [-4.86, -1.62, 11.39], [-3.24, -3.24, 11.39], [-6.48, -3.24, 13.68], [-4.86, -1.62, 13.68], [-4.86, -1.62, 15.95], [-6.48, -3.25, 16.07], [-6.47, -3.28, 18.37], [-4.85, -1.62, 18.15], [-8.1, -4.86, 6.93], [-3.23, -3.24, 6.72], [-3.24, -6.48, 9.11], [-8.09, -4.86, 9.08], [-1.62, -4.86, 11.39], [-6.48, -6.48, 11.39], [-3.24, -6.48, 13.68], [-1.62, -4.86, 13.68], [-1.62, -4.86, 15.96], [-3.23, -6.48, 16.04], [-3.27, -6.47, 18.38], [-1.64, -4.86, 18.19], [-1.62, -1.62, 6.93], [-6.47, -9.71, 6.72], [-3.24, -3.24, 9.11], [-1.62, -1.62, 9.08], [-1.62, -1.62, 11.39], [-6.48, -3.24, 11.39], [-3.24, -3.24, 13.68], [-1.62, -1.62, 13.68], [-1.62, -1.62, 15.95], [-3.23, -3.24, 16.03], [-3.27, -3.18, 18.3], [-1.61, -1.62, 18.15], [-4.86, -8.1, 6.93], [-6.47, -6.48, 6.72], [-3.24, -0.0, 9.11], [-4.86, -8.1, 9.08], [-4.86, -8.1, 11.39], [-0.0, 0.0, 11.39], [-3.24, 0.0, 13.68], [-4.86, -8.1, 13.68], [-4.86, -8.09, 15.96], [-6.48, -9.71, 16.07], [-6.47, -9.67, 18.37], [-4.82, -8.1, 18.16], [-8.1, -8.1, 6.93], [-3.23, -6.48, 6.72], [-0.0, -0.0, 9.11], [-8.09, -8.1, 9.08], [-8.1, -8.1, 11.39], [-3.24, 0.0, 11.39], [0.0, 0.0, 13.68], [-8.1, -8.1, 13.68], [-8.1, -8.09, 15.96], [-6.47, -0.0, 16.03], [-0.03, -0.06, 18.31], [-8.12, -8.09, 18.19], [-6.33, -4.48, 34.24], [-4.13, -4.48, 34.07], [-4.08, -4.45, 31.89], [-5.12, -6.4, 31.23], [-6.16, -4.46, 28.92], [-5.12, -6.4, 28.92], [-5.09, -6.4, 26.61], [-4.04, -4.46, 25.93], [-4.06, -4.46, 23.82], [-6.25, -4.46, 23.2], [-5.23, -6.46, 21.01], [-6.31, -4.52, 20.86], [-3.09, -6.43, 34.24], [-7.37, -6.43, 34.07], [-7.32, -6.4, 31.89], [-8.36, -8.34, 31.23], [-2.92, -6.4, 28.92], [-8.36, -8.35, 28.92], [-8.33, -8.34, 26.61], [-7.28, -6.4, 25.93], [-7.3, -6.41, 23.82], [-3.03, -6.41, 23.27], [-8.47, -8.35, 20.31], [-3.02, -6.46, 20.96], [-6.33, -0.6, 34.24], [-4.13, -0.6, 34.07], [-4.08, -0.57, 31.89], [-5.12, -2.51, 31.23], [-6.16, -0.57, 28.92], [-5.12, -2.52, 28.92], [-5.09, -2.52, 26.61], [-4.04, -0.57, 25.93], [-4.07, -0.57, 23.82], [-6.27, -0.59, 23.21], [-5.27, -2.56, 20.98], [-6.28, -0.57, 20.88], [-6.33, -8.37, 34.24], [-4.13, -8.37, 34.07], [-4.08, -8.34, 31.89], [-1.89, -0.57, 31.23], [-6.16, -8.35, 28.92], [-1.88, -0.57, 28.92], [-1.86, -0.57, 26.61], [-4.04, -8.35, 25.93], [-4.06, -8.36, 23.83], [-6.25, -8.35, 23.2], [-2.03, -0.64, 20.99], [-6.32, -8.4, 20.86], [-3.09, -2.54, 34.24], [-0.89, -2.54, 34.07], [-0.84, -2.51, 31.89], [-1.89, -4.45, 31.23], [-2.92, -2.52, 28.92], [-1.88, -4.46, 28.92], [-1.86, -4.46, 26.61], [-7.28, -2.52, 25.93], [-7.31, -2.54, 23.82], [-3.03, -2.5, 23.2], [-1.99, -4.57, 20.31], [-3.04, -2.63, 20.87]], "relaxed_positions_A": [[-4.86, -4.86, 6.93], [-6.47, -3.24, 6.72], [-6.48, -6.48, 9.11], [-4.86, -4.86, 9.08], [-4.86, -4.86, 11.39], [-3.24, -6.48, 11.39], [-6.48, -6.48, 13.68], [-4.86, -4.86, 13.68], [-4.86, -4.86, 15.95], [-6.48, -6.48, 16.11], [-6.44, -6.48, 18.39], [-4.83, -4.85, 18.15], [-4.86, -1.62, 6.93], [-9.71, -9.71, 6.72], [-6.48, -3.24, 9.11], [-4.86, -1.62, 9.08], [-4.86, -1.62, 11.39], [-3.24, -3.24, 11.39], [-6.48, -3.24, 13.68], [-4.86, -1.62, 13.68], [-4.86, -1.62, 15.94], [-6.48, -3.24, 16.08], [-6.47, -3.26, 18.35], [-4.85, -1.61, 18.14], [-8.1, -4.86, 6.93], [-3.23, -3.24, 6.72], [-3.24, -6.48, 9.11], [-8.09, -4.86, 9.08], [-1.62, -4.86, 11.39], [-6.48, -6.48, 11.39], [-3.24, -6.48, 13.68], [-1.62, -4.86, 13.68], [-1.63, -4.86, 15.96], [-3.24, -6.48, 16.05], [-3.26, -6.47, 18.37], [-1.64, -4.86, 18.19], [-1.62, -1.62, 6.93], [-6.47, -9.71, 6.72], [-3.24, -3.24, 9.11], [-1.62, -1.62, 9.08], [-1.62, -1.62, 11.39], [-6.48, -3.24, 11.39], [-3.24, -3.24, 13.68], [-1.62, -1.62, 13.68], [-1.62, -1.62, 15.94], [-3.24, -3.24, 16.04], [-3.27, -3.19, 18.3], [-1.61, -1.62, 18.14], [-4.86, -8.1, 6.93], [-6.47, -6.48, 6.72], [-3.24, -0.0, 9.11], [-4.86, -8.1, 9.08], [-4.86, -8.1, 11.39], [0.0, 0.0, 11.39], [-3.24, 0.0, 13.68], [-4.86, -8.1, 13.68], [-4.86, -8.09, 15.95], [-6.48, -9.71, 16.08], [-6.47, -9.69, 18.36], [-4.83, -8.1, 18.15], [-8.1, -8.1, 6.93], [-3.23, -6.48, 6.72], [-0.0, -0.0, 9.11], [-8.09, -8.1, 9.08], [-8.1, -8.1, 11.39], [-3.24, 0.0, 11.39], [0.0, 0.0, 13.68], [-8.1, -8.1, 13.68], [-8.1, -8.09, 15.96], [-6.48, 0.0, 16.04], [-0.03, -0.04, 18.3], [-8.12, -8.09, 18.19], [-6.37, -4.51, 34.24], [-4.16, -4.51, 34.08], [-4.12, -4.48, 31.9], [-5.16, -6.42, 31.23], [-6.19, -4.49, 28.93], [-5.15, -6.43, 28.93], [-5.13, -6.43, 26.61], [-4.08, -4.49, 25.94], [-4.1, -4.48, 23.84], [-6.28, -4.48, 23.17], [-5.21, -6.46, 21.04], [-6.28, -4.52, 20.86], [-3.13, -6.45, 34.24], [-7.4, -6.45, 34.08], [-7.36, -6.42, 31.9], [-8.4, -8.37, 31.23], [-2.95, -6.43, 28.93], [-8.39, -8.37, 28.93], [-8.37, -8.37, 26.61], [-7.32, -6.43, 25.94], [-7.33, -6.43, 23.83], [-3.06, -6.43, 23.23], [-8.43, -8.34, 20.28], [-3.0, -6.46, 20.94], [-6.37, -0.62, 34.24], [-4.16, -0.62, 34.08], [-4.12, -0.59, 31.9], [-5.16, -2.54, 31.23], [-6.19, -0.6, 28.93], [-5.15, -2.54, 28.93], [-5.13, -2.54, 26.61], [-4.08, -0.6, 25.94], [-4.1, -0.6, 23.83], [-6.3, -0.6, 23.18], [-5.22, -2.57, 21.0], [-6.23, -0.58, 20.86], [-6.37, -8.39, 34.24], [-4.16, -8.4, 34.08], [-4.12, -8.37, 31.9], [-1.92, -0.59, 31.23], [-6.19, -8.37, 28.93], [-1.92, -0.6, 28.93], [-1.89, -0.6, 26.61], [-4.08, -8.37, 25.94], [-4.1, -8.37, 23.84], [-6.28, -8.37, 23.17], [-1.98, -0.63, 21.0], [-6.28, -8.4, 20.85], [-3.13, -2.57, 34.24], [-0.93, -2.57, 34.08], [-0.88, -2.54, 31.9], [-1.92, -4.48, 31.23], [-2.95, -2.54, 28.93], [-1.92, -4.49, 28.93], [-1.89, -4.48, 26.61], [-7.32, -2.54, 25.94], [-7.34, -2.55, 23.83], [-3.06, -2.53, 23.17], [-1.95, -4.58, 20.29], [-2.99, -2.62, 20.86]], "largest_force_eV_per_A": 0.015}, "run_times": ["structure search with the learned potential PET-MAD and D3 (132 atoms): 137 s on 16 vCPUs (AMD EPYC).", "r²SCAN+rVV10 relaxation of a slab in our DFT code, 5 runs (60 to 132 atoms): 87 to 874 s each on 16 vCPUs (Intel Xeon).", "r²SCAN+rVV10 single point of a slab in our DFT code, 5 runs (60 to 132 atoms): 124 to 555 s each on 16 vCPUs (Intel Xeon)."]}